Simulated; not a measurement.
{"formula": "Li2BaSiSe4", "space_group": "I-42m", "property": "relaxed structure and formation energy", "method": {"name": "r²SCAN+rVV10", "program": "dft"}, "notes": ["A learned potential took the relaxation's first steps, and DFT finished it. No distortion of lower symmetry was looked for, except any that an order of spins or orbitals brings, so the crystal may be unstable against one.", "The hull is built from a list of measured and predicted phases of these elements, in the same method. Most of those were relaxed by a learned potential and then loosely by DFT, which in a few left the potential's cell as it was.", "The formation energy is relative to bcc Li, bcc Ba, diamond Si and trigonal Se.", "Our list of phases has no other structure of this formula, so none was compared.", "The gap in r²SCAN+rVV10 is typically 20 to 30% too narrow, by our tests."], "values": {"formation_energy_eV_per_atom": -1.422, "energy_above_hull_meV_per_atom": 0, "cohesive_energy_eV_per_atom": 4.06, "band_gap_eV": 2.32, "gap_is_direct": true, "least_direct_gap_eV": 2.32, "density_g_per_cm3": 4.14, "volume_Å3_per_atom": 24.83, "magnetic_order": "none", "dimensions_of_bonding": 3, "is_polar": false, "nearest_neighbours_Å": {"Si–Se": 2.28, "Li–Se": 2.63, "Ba–Se": 3.3}, "neighbours": {"Li": "4 Se at 2.63 Å [LiSe₄, with angles of 95 and 146°]", "Ba": "8 Se (4 at 3.30 and 4 at 3.40 Å) [BaSe₈ triangular dodecahedron]", "Si": "4 Se at 2.28 Å [SiSe₄ tetrahedron]", "Se": "1 Si at 2.28 Å, 2 Li at 2.63 Å and 2 Ba at 3.30 and 3.40 Å"}, "lowest_mixture_of_other_formulas": [{"formula": "Li4SiSe4", "space_group": "P4_2/nmc", "share_of_atoms": 0.562, "formation_energy_eV_per_atom": -1.162, "structure_is_from": "our own calculations"}, {"formula": "Ba2SiSe4", "space_group": "P2_1/m", "share_of_atoms": 0.438, "formation_energy_eV_per_atom": -1.718, "structure_is_from": "the Materials Project"}], "energy_above_that_mixture_meV_per_atom": -17}, "measured": ["Measured: band gap 2.47 eV (tetragonal).", "Measured: density 4.16 g/cm³ (tetragonal, calculated from X-ray cell)."], "structure": {"cell": {"a": 6.92, "c": 8.296}, "sites": [["Li", "4d", 0, 0.5, 0.25], ["Ba", "2a", 0, 0, 0], ["Si", "2b", 0, 0, 0.5], ["Se", "8i", 0.1905, 0.1905, 0.3426]], "relaxed_in": "r²SCAN+rVV10", "before_relaxation": {"source": "a calculated one, made by putting other elements into a structure from the Materials Project or the Crystallography Open Database and relaxing it with the learned potential PET-OMat", "space_group": "I-42m", "cell": {"a": 6.964, "c": 8.508}, "sites": [["Li", "4d", 0, 0.5, 0.25], ["Ba", "2a", 0, 0, 0], ["Si", "2b", 0, 0, 0.5], ["Se", "8i", 0.1896, 0.1896, 0.3424]]}}, "notes_on_the_results": {"notes": ["Through its 4 Se, Li shares edges with 4 Ba, and corners with 4 Li (Li–Se–Li 137°) and 4 Si. Through its 8 Se, Ba shares edges with 8 Li and 2 Si, and corners with 8 Ba and 4 Si. Through its 4 Se, Si shares edges with 2 Ba, and corners with 8 Li and 4 Ba.", "The relaxed crystal is itself among the listed phases, one built by analogy with a form of Li₂BaGeSe₄.", "No moments survive from a start with parallel spins.", "The band gap is direct, at the zone-boundary point k = (0, 0, 1). Here k is in the reciprocal axes of the conventional cell."], "on_the_method": {"known_error": "On compounds with a large volume per atom in our tests, it missed measured formation enthalpies by 0.06 eV per atom and volumes by 1.7% on average. Its competing phases and elements may have used any of our builds. Put on one zero, their energies agreed within 0.13 meV per atom in nine of ten, but about one magnetic run in fifty ended in another state."}}, "run_times": {"relaxation_and_ground_state": ["r²SCAN+rVV10 single point, 2 runs (8 atoms): 7 s (192 k-points) and 10 s (75 k-points, spin-polarised) on 4 vCPUs (AMD EPYC).", "r²SCAN+rVV10 relaxation (8 atoms, 75 k-points, 5 steps): 9 s on 4 vCPUs (AMD EPYC).", "r²SCAN+rVV10 single point with band energies, 2 runs (8 atoms, 75 k-points): 5 s (bands at 10 k-points) and 11 s (bands at 59 k-points) on 4 vCPUs (AMD EPYC).", "Together these used 2.8 vCPU-minutes."]}}